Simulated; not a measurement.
{"series": "Single impacts of F at 25 eV on bare amorphous InGaZnO₄, along the normal", "what_changes": "the aim", "about": "These values are gathered from the members' own records, and the series may have further members that aren't given here. A pair of members is compared in the methods that have both. The methods disagree on it if two put it in opposite orders, each by more than any stated margin, and it's otherwise too close to tell if one is within that margin. Signs are counted likewise. A percentage is null where the mean size is within the margin. Agreement between methods doesn't show that they're right.", "quantities": [{"quantity": "the projectile's greatest depth beneath the host's highest atom, in Å", "methods_and_checks": ["Each value is from one trajectory of a neutral atom into a slab at rest, by Born–Oppenheimer dynamics in VASP in the functional that is named. It hasn't been checked against measurements."], "members": [{"member": "a point 0.1 Å from the highest In atom", "note": "The run in r²SCAN was stopped early, at 207 fs. Its own record lists a doubt.", "r²SCAN": -0.05}, {"member": "point 1 of an evenly scattered sequence", "note": "The run in r²SCAN was stopped early, at 130 fs. Its own record lists a doubt.", "r²SCAN": 1.59}]}, {"quantity": "the greatest kinetic energy of any of the slab's atoms, in eV", "methods_and_checks": ["Each value is from one trajectory of a neutral atom into a slab at rest, by Born–Oppenheimer dynamics in VASP in the functional that is named. It hasn't been checked against measurements."], "members": [{"member": "a point 0.1 Å from the highest In atom", "note": "The run in r²SCAN was stopped early, at 207 fs. Its own record lists a doubt.", "r²SCAN": 10.95}, {"member": "point 1 of an evenly scattered sequence", "note": "The run in r²SCAN was stopped early, at 130 fs. Its own record lists a doubt.", "r²SCAN": 9.46}]}, {"quantity": "the potential energy at the step with the greatest force on the projectile, in eV", "methods_and_checks": ["Single points in VASP on structures from one r²SCAN trajectory for each member, counted from the slab at rest and the projectile far away. All the methods share those structures, and what an impact leaves is partly chance, so their agreement doesn't make a jump between members a trend. No such energy has been checked against a measurement."], "members": [{"member": "a point 0.1 Å from the highest In atom", "note": "The run in r²SCAN was stopped early, at 207 fs. Its own record lists a doubt.", "r²SCAN": 20.7, "r²SCAN+rVV10": 20.62, "PBEsol": 19.85, "RPBE": 21.3}, {"member": "point 1 of an evenly scattered sequence", "note": "The run in r²SCAN was stopped early, at 130 fs. Its own record lists a doubt.", "r²SCAN": 13.36, "r²SCAN+rVV10": 13.22, "PBEsol": 12.01, "RPBE": 13.72}], "agreement": {"margin": 0.2, "all methods": {"on_each_member's_sign": {"agree": 2, "disagree": 0}, "on_each_pair's_order": {"agree": 1, "disagree": 0}}, "r²SCAN+rVV10 against r²SCAN": {"on_each_member's_sign": {"agree": 2, "disagree": 0}, "on_each_pair's_order": {"agree": 1, "disagree": 0}, "mean_difference": -0.11, "mean_absolute_difference_as_percent_of_the_mean_size": 0.6, "mean_absolute_difference_in_changes_between_members_as_percent_of_their_mean_size": 0.8}, "PBEsol against r²SCAN": {"on_each_member's_sign": {"agree": 2, "disagree": 0}, "on_each_pair's_order": {"agree": 1, "disagree": 0}, "mean_difference": -1.1, "mean_absolute_difference_as_percent_of_the_mean_size": 6.5, "mean_absolute_difference_in_changes_between_members_as_percent_of_their_mean_size": 6.8}, "RPBE against r²SCAN": {"on_each_member's_sign": {"agree": 2, "disagree": 0}, "on_each_pair's_order": {"agree": 1, "disagree": 0}, "mean_difference": 0.48, "mean_absolute_difference_as_percent_of_the_mean_size": 2.8, "mean_absolute_difference_in_changes_between_members_as_percent_of_their_mean_size": 3.3}}}]}